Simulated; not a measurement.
{"formula": "K5IO6", "space_group": "C2/m", "property": "electric field gradients and quadrupole couplings", "method": {"name": "r²SCAN", "program": "dft", "known_error": "In our tests on 74 crystals, 83 quadrupole couplings of various elements lay typically 10% from the measured ones, and within 25% four times in five, though small ones can be far off."}, "notes": ["The gradients are for atoms at rest. Vzz is the tensor's principal value of largest size. A coupling is the size of eQVzz/h, for the isotope's tabulated quadrupole moment Q (Stone, IAEA, INDC(NDS)-0833, 2021). A site's number counts its element's sites in the structure's order.", "Spin–orbit coupling is left out, which can move the gradients at and beside I. In our tests it moved some heavy elements' by next to nothing, and Bi's in Bi₂Se₃ by over half.", "The remaining notes are on the crystal's structure and ground state.", "The gap in r²SCAN is typically 20 to 30% too narrow, by our tests."], "structure": {"cell": {"a": 6.462, "b": 10.973, "c": 6.244, "beta": 111.1}, "sites": [["K", "2a", 0, 0, 0], ["K", "4g", 0, 0.331, 0], ["K", "4h", 0, 0.1655, 0.5], ["I", "2d", 0, 0.5, 0.5], ["O", "4i", 0.3225, 0, 0.6862], ["O", "8j", 0.1857, 0.3766, 0.6921]], "relaxed_in": "r²SCAN", "starting_structure": "a calculated one, made by putting other elements into a structure from the Materials Project or the Crystallography Open Database and relaxing it with the learned potential PET-OMat"}, "values": {"sites": {"K1": {"Vzz_1e21_V_per_m2": -8.63, "asymmetry": 0.45, "isotope": "39K", "quadrupole_coupling_size_MHz": 12.6, "highest_NQR_line_MHz": 6.5}, "K2": {"Vzz_1e21_V_per_m2": -4.63, "asymmetry": 0.43, "isotope": "39K", "quadrupole_coupling_size_MHz": 6.76, "highest_NQR_line_MHz": 3.48}, "K3": {"Vzz_1e21_V_per_m2": 5.29, "asymmetry": 0.05, "isotope": "39K", "quadrupole_coupling_size_MHz": 7.72, "highest_NQR_line_MHz": 3.86}, "I": {"Vzz_1e21_V_per_m2": -1.46, "asymmetry": 0.2, "Vzz_axis": "towards a neighbouring O", "isotope": "127I", "quadrupole_coupling_size_MHz": 24.3, "highest_NQR_line_MHz": 7.25}, "O1": {"Vzz_1e21_V_per_m2": 15.6, "asymmetry": 0.03, "isotope": "17O", "quadrupole_coupling_size_MHz": 9.66, "highest_NQR_line_MHz": 2.9}, "O2": {"Vzz_1e21_V_per_m2": 15.5, "asymmetry": 0.02, "isotope": "17O", "quadrupole_coupling_size_MHz": 9.57, "highest_NQR_line_MHz": 2.87}}}, "ground_state": {"method": "r²SCAN", "program": "dft", "energy_above_hull_meV_per_atom": 0, "magnetic_order": "none"}, "notes_on_the_results": {"notes": ["By Löwdin's projections, I's p orbital along the axis of Vzz holds 0.84 electrons, and the two across it 0.85 each on average. These counts move charge from anions to cations, so they compare only between sites with like neighbours, and to about 0.03 electron. In our tests an imbalance of under 0.2 electron followed the gradient poorly."]}, "run_times": {"this_property": ["r²SCAN single point with electric field gradients (12 atoms, 192 k-points): 21 s on 4 vCPUs (Intel Xeon).", "r²SCAN single point (12 atoms, 192 k-points): 34 s on 4 vCPUs (Intel Xeon).", "Together these used 3.7 vCPU-minutes."]}}